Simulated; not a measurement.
{"formula": "Ag6ReBr12", "space_group": "R-3", "property": "electric field gradients and quadrupole couplings", "method": {"name": "r²SCAN+rVV10", "program": "dft", "known_error": "In our tests on 74 crystals, none a known magnet or with a U, 83 quadrupole couplings lay typically 10% from the measured ones, but small ones can be far off, and in four salts with nearly degenerate d orbitals Fe's Mössbauer splittings were mostly 1.6 to 3 times too large."}, "notes": ["The gradients are for atoms at rest. Vzz is the tensor's principal value of largest size. A coupling is the size of eQVzz/h, for the isotope's tabulated quadrupole moment Q (Stone, IAEA, INDC(NDS)-0833, 2021). A site's number counts its element's sites in the structure's order. The gradients are calculated with harder PAW data than usual, which can change the gradients at elements other than Re by about a tenth.", "Spin–orbit coupling is left out, which can move the gradients at and beside Re. In our tests it moved some heavy elements' by next to nothing, and Bi's in Bi₂Se₃ by over half.", "The gradients are those of the magnetic state, whose order, uneven filling of the orbitals or slight distortion can give a site a gradient or an asymmetry that the structure's symmetry forbids. Where it makes a site's atoms differ, the largest is given. An NQR line leaves out the hyperfine field of that order, which would split it.", "The remaining notes are on the crystal's structure and ground state.", "Without a U, r²SCAN+rVV10 can turn an insulating oxide or halide with moments into a metal.", "The magnetic orders were compared without spin–orbit coupling, which is strong on Re, and can change which is lowest.", "r²SCAN+rVV10 can give a metal moments that are too large, or that the real one lacks, and can choose the wrong order."], "caution": "Some of these results are doubtful; see the notes after them.", "structure": {"cell": {"a": 11.925, "c": 12.329}, "sites": [["Ag", "18f", 0.0214, 0.2596, 0.6198], ["Re", "3a", 0, 0, 0], ["Br", "18f", 0.0102, 0.2035, 0.3808], ["Br", "18f", 0.0255, 0.1804, 0.8817]], "relaxed_in": "r²SCAN+rVV10", "starting_structure": "a calculated one from the Alexandria database"}, "values": {"sites": {"Ag": {"Vzz_1e21_V_per_m2": -4.5, "asymmetry": 0.66}, "Re": {"Vzz_1e21_V_per_m2": -0.23, "asymmetry": 0.0, "Vzz_axis": "along c", "isotope": "187Re", "quadrupole_coupling_size_MHz": 10.9, "highest_NQR_line_MHz": 3.26}, "Br1": {"Vzz_1e21_V_per_m2": -17.7, "asymmetry": 0.77, "isotope": "79Br", "quadrupole_coupling_size_MHz": 132, "highest_NQR_line_MHz": 72.4}, "Br2": {"Vzz_1e21_V_per_m2": 28.7, "asymmetry": 0.68, "isotope": "79Br", "quadrupole_coupling_size_MHz": 215, "highest_NQR_line_MHz": 115}}}, "ground_state": {"method": "r²SCAN+rVV10", "program": "dft", "energy_above_hull_meV_per_atom": 25, "magnetic_order": "ferromagnetic", "kind_of_order_is_decided_in_this_method": false}, "notes_on_the_results": {"notes": ["At Re, a coarser mesh of k-points changes the gradient by 23%.", "By Löwdin's projections, Re's d orbitals hold 5.47 electrons, and dxy + dx²−y² − (dxz + dyz)/2 − dz² is 0.00, with z along the axis of Vzz. These counts move charge from anions to cations, so they compare only between sites with like neighbours, and to about 0.03 electron. A positive imbalance makes Vzz more positive, but uneven p orbitals, which aren't counted, often outweigh it.", "At Ag, Br1 and Br2, a coarser mesh of k-points may change the gradient by up to a quarter, or by 0.04 × 10²¹ V/m² where it is small.", "The remaining notes are on the crystal's structure and ground state.", "The crystal's relaxation moved far from the starting structure.", "The crystal's strongest bonds, judged by their lengths, formed layers before its relaxation, and now form a three-dimensional network.", "The magnetic order is undecided, since the lowest states are too close to rank with confidence.", "The ground state's Fermi level lies about 0.4 eV below a gap of about 0.8 eV, with 2 holes between them for every 19 atoms."]}, "run_times": {"this_property": ["r²SCAN+rVV10 single point with electric field gradients, 2 runs (19 atoms, spin-polarised, 800 eV cutoff): 4.0 min (196 k-points) and 12 min (432 k-points) on 16 vCPUs (Intel Xeon).", "r²SCAN+rVV10 single point (19 atoms, 196 k-points, spin-polarised): 79 s on 16 vCPUs (Intel Xeon).", "Together these used 4.6 vCPU-hours."]}}